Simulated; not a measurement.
{"material": "amorphous Co₆₇B₁₂Fe₁₁Ta₁₀", "nominal_atomic_percent": {"B": 12.0, "Co": 67.0, "Fe": 11.0, "Ta": 10.0}, "how_its_cells_were_made": "The learned potential PET-OMat-S 1.0 cooled 4 melts of about 100 atoms (starting temperature 3600 to 4400 K) at 99 to 120 K/ps, with its pressure corrected to DFT's, to 45% of their starting temperature, and then to 300 K in a few ps. VASP, in r²SCAN at one k-point, with collinear spin from a ferromagnetic start, then relaxed each glass's atoms and volume at 0 K. So fast a quench leaves more disorder than a real glass has, and the composition may really crystallise or unmix.", "cell": "Number 4 of 4. One cell's values scatter about the glass's.", "atoms_in_the_cell": {"B": 12, "Co": 68, "Fe": 11, "Ta": 10}, "structure": {"method": "A learned potential's quench, relaxed in r²SCAN by VASP.", "cubic_cell_side_angstrom": 10.379, "positions_angstrom": {"B": [[1.13, 7.35, 5.3], [1.0, 7.34, 0.78], [0.12, 0.22, 4.08], [10.17, 4.28, 1.1], [9.38, 5.35, 6.75], [8.3, 8.25, 7.49], [4.13, 6.38, 3.01], [0.37, 3.27, 5.0], [6.36, 8.66, 0.56], [7.66, 5.05, 6.62], [5.38, 2.83, 3.28], [9.48, 5.91, 3.28]], "Co": [[7.03, 2.15, 9.24], [6.39, 9.26, 4.51], [9.57, 7.47, 1.68], [7.62, 7.14, 5.84], [3.43, 5.74, 8.82], [1.06, 2.02, 3.58], [4.64, 10.02, 5.9], [4.59, 9.74, 0.98], [8.61, 3.15, 0.46], [6.33, 8.75, 6.9], [1.75, 1.51, 0.13], [2.42, 2.8, 5.87], [3.74, 8.71, 3.19], [5.37, 3.6, 1.11], [2.12, 7.49, 9.5], [8.21, 1.14, 1.81], [2.53, 10.3, 6.98], [4.72, 0.38, 3.3], [2.63, 0.29, 1.86], [0.49, 3.65, 7.09], [0.41, 3.43, 9.61], [4.2, 4.38, 4.34], [3.98, 8.13, 7.54], [8.83, 1.73, 7.32], [0.25, 5.39, 5.12], [5.25, 10.12, 8.53], [9.93, 7.37, 6.67], [8.33, 5.21, 1.82], [1.36, 3.26, 1.62], [7.06, 8.29, 9.14], [9.87, 3.84, 3.17], [6.55, 1.01, 6.55], [4.41, 1.52, 10.14], [5.95, 5.29, 5.65], [8.05, 5.21, 4.4], [8.88, 3.54, 5.77], [9.46, 5.57, 10.17], [4.7, 7.86, 9.79], [4.59, 2.01, 5.12], [1.62, 5.34, 0.1], [9.73, 7.51, 4.3], [2.41, 6.49, 3.88], [6.66, 3.36, 7.33], [1.36, 1.63, 8.18], [8.82, 3.91, 8.36], [4.37, 4.01, 6.78], [8.45, 9.27, 0.72], [1.57, 8.06, 7.41], [0.15, 0.67, 1.99], [6.64, 9.74, 2.27], [0.64, 9.31, 5.51], [9.08, 1.72, 4.17], [2.85, 8.41, 5.42], [3.27, 4.9, 2.0], [8.28, 6.29, 8.2], [2.98, 7.26, 1.34], [8.9, 9.62, 3.18], [3.51, 2.45, 2.6], [7.07, 4.61, 9.87], [7.2, 6.73, 0.41], [4.85, 5.7, 0.32], [0.82, 9.37, 0.43], [2.53, 3.69, 8.26], [5.01, 3.73, 9.07], [6.71, 0.2, 10.33], [6.85, 1.12, 3.97], [5.88, 1.54, 1.67], [3.14, 3.52, 0.1]], "Fe": [[7.49, 3.22, 2.7], [0.36, 1.33, 5.98], [0.83, 5.8, 2.24], [5.92, 5.18, 2.85], [1.95, 4.14, 3.86], [0.07, 9.99, 7.74], [4.27, 1.75, 7.62], [6.62, 3.21, 4.98], [0.62, 5.71, 8.21], [5.34, 7.54, 1.91], [7.91, 10.22, 8.27]], "Ta": [[4.97, 7.27, 4.97], [9.64, 1.0, 9.93], [2.8, 9.87, 9.43], [8.59, 9.76, 5.67], [2.56, 0.44, 4.52], [5.79, 6.17, 7.94], [9.78, 7.99, 9.37], [2.75, 5.88, 6.34], [1.16, 8.7, 2.93], [7.53, 7.44, 3.14]]}}, "density": {"method": "The volume that VASP's r²SCAN gave after the learned potential's quench.", "known_error": "Against 31 measured amorphous metals it was 3% high on average, and its root-mean-square error in a change was 9%.", "g_per_cm3": 9.74}}